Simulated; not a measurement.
{"formula": "W2Ni3Ir4", "space_group": "C2/m", "property": "electric field gradients and quadrupole couplings", "method": {"name": "r²SCAN", "program": "our DFT code", "known_error": "These runs use's own PAW data, which differ from the ground state's."}, "notes": ["The gradients are for atoms at rest. Vzz is the tensor's principal value of largest size. A coupling is the size of eQVzz/h, for the isotope's tabulated quadrupole moment Q (Stone, IAEA, INDC(NDS)-0833, 2021). A site's number counts its element's sites in the structure's order.", "Spin–orbit coupling is left out, which can move the gradients at and beside W and Ir. In our tests it moved some heavy elements' by next to nothing, and Bi's in Bi₂Se₃ by over half.", "We haven't compared a gradient at W with measurement, so the known error doesn't cover it."], "caution": "Some of these results are doubtful; see the notes after them.", "structure": {"cell": {"a": 8.399, "b": 3.79, "c": 7.9, "beta": 107.13}, "sites": [["W", "4i", 0.3305, 0, 0.7748], ["Ni", "2a", 0, 0, 0], ["Ni", "4i", 0.3313, 0, 0.4481], ["Ir", "4i", 0.0053, 0, 0.3388], ["Ir", "4i", 0.3385, 0, 0.1128]], "relaxed_in": "r²SCAN", "starting_structure": "a calculated one from the Alexandria database"}, "values": {"sites": {"W": {"Vzz_1e21_V_per_m2": -8.63, "asymmetry": 0.87}, "Ni1": {"Vzz_1e21_V_per_m2": 1.21, "asymmetry": 0.46, "isotope": "61Ni", "quadrupole_coupling_size_MHz": 4.76, "highest_NQR_line_MHz": 2.46}, "Ni2": {"Vzz_1e21_V_per_m2": 1.94, "asymmetry": 0.55, "isotope": "61Ni", "quadrupole_coupling_size_MHz": 7.62, "highest_NQR_line_MHz": 4.0}, "Ir1": {"Vzz_1e21_V_per_m2": -7.23, "asymmetry": 0.85, "Vzz_axis": "along its bonds to Ni and W", "isotope": "191Ir", "quadrupole_coupling_size_MHz": 143, "highest_NQR_line_MHz": 79.4}, "Ir2": {"Vzz_1e21_V_per_m2": 4.04, "asymmetry": 0.35, "Vzz_axis": "at 47° to its shortest bond (to Ni)", "isotope": "191Ir", "quadrupole_coupling_size_MHz": 79.7, "highest_NQR_line_MHz": 40.7}}}, "ground_state": {"method": "r²SCAN", "program": "our DFT code", "energy_above_hull_meV_per_atom": 71, "magnetic_order": "none"}, "notes_on_the_results": {"notes": ["By Löwdin's projections in our DFT code, Ir1's d orbitals hold 7.93 electrons, and dxy + dx²−y² − (dxz + dyz)/2 − dz² is −0.10, with z along the axis of Vzz; Ir2's d orbitals hold 7.91 electrons, and dxy + dx²−y² − (dxz + dyz)/2 − dz² is −0.05, with z along the axis of Vzz. These counts move charge from anions to cations, so they compare only between sites with like neighbours, and to about 0.03 electron. A positive imbalance makes Vzz more positive, but uneven p orbitals, which aren't counted, often outweigh it.", "The gradient at Ir1 and Ir2 is less sure than the known error says.", "The gradient at Ni1 and Ni2 is less sure than the known error says. In our repeats of gradients over 0.3 × 10²¹ V/m² that passed our other checks, our DFT code's and VASP's sizes differed by over a quarter at 17 of 48 sites of Ni, against 4% of the sites of most other elements.", "At W, Ni1 and Ni2, a coarser mesh of k-points may change the gradient by up to a quarter, or by 0.04 × 10²¹ V/m² where it is small.", "Where the asymmetry is near 1, Vzz's sign and axis say little."]}, "run_times": {"this_property": ["Our DFT code, r²SCAN single point with electric field gradients (9 atoms, 3,456 k-points): 2.3 min on 16 vCPUs (Intel Xeon).", "Our DFT code, r²SCAN single point with electric field gradients on a coarser k-mesh as a check (9 atoms, 1,600 k-points): 2.8 min on 4 vCPUs (Intel Xeon).", "Our DFT code, r²SCAN single point (9 atoms, 768 k-points): 20 s on 16 vCPUs (AMD EPYC).", "Together these used 53 vCPU-minutes."]}}